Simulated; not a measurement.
{"formula": "CuNiRhS4", "space_group": "Imma", "property": "magnetic ground state among collinear orders", "method": {"name": "r²SCAN", "program": "dft", "known_error": "On metals of V to Ni other than oxides and halides in our tests, it told rightly whether a magnet has a net moment or is an antiferromagnet in 82 of 96, made strong magnets' net moments 14% too large on average, and gave moments to 13 of 22 that have no magnetic order. Its competing phases and elements may have used any of our builds. Put on one zero, their energies agreed within 0.13 meV per atom in nine of ten, but about one magnetic run in fifty ended in another state."}, "values": {"magnetic_order": "none", "kind_of_order_is_decided_in_this_method": true, "net_moment_μB_per_formula_unit": 0.0}, "structure": {"cell": {"a": 6.835, "b": 6.874, "c": 9.653}, "sites": [["Cu", "4e", 0, 0.25, 0.6239], ["Ni", "4c", 0.25, 0.25, 0.25], ["Rh", "4a", 0, 0, 0], ["S", "8h", 0, 0.0265, 0.2435], ["S", "8i", 0.2328, 0.25, 0.0142]], "relaxed_in": "r²SCAN", "starting_structure": "a calculated one from the Alexandria database"}, "ground_state": {"method": "r²SCAN", "program": "dft", "energy_above_hull_meV_per_atom": 0}, "notes_on_the_results": {"notes": ["No lower state came from starting with parallel or opposed spins."]}}